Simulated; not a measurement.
{"formula": "LiMgPS4", "space_group": "I-4", "property": "band gap", "method": {"name": "HSE06, without phonons or spin–orbit coupling, but for the values that name the coupling", "program": "dft", "known_error": "In our tests on 150 semiconductors to which it gave 1 to 4 eV, HSE06 missed the measured gap by 0.3 eV on average, and was up to about 1 eV too narrow in ionic ones."}, "notes": ["Coordinates of k are in the reciprocal axes of the conventional cell."], "caution": "The crystal's structure or ground state is in some doubt; see the notes after the results.", "structure": {"cell": {"a": 5.999, "c": 8.88}, "sites": [["Li", "2a", 0, 0, 0], ["Mg", "2b", 0, 0, 0.5], ["P", "2c", 0, 0.5, 0.25], ["S", "8g", 0.2055, 0.2907, 0.1318]], "relaxed_in": "r²SCAN", "starting_structure": "a calculated one, made by putting other elements into a structure from the Materials Project or the Crystallography Open Database and relaxing it with the learned potential PET-OMat"}, "values": {"band_gap_eV": 3.86, "gap_type": "indirect", "valence_top_at": "zone-boundary point k = (0.5, 0.5, 0)", "conduction_bottom_at": "zone-boundary point k = (0, 0, 1)", "least_direct_gap_eV": 4.08, "least_direct_gap_at": "zone-boundary point k = (0, 0, 1)", "band_gap_with_spin_orbit_eV": 3.86}, "ground_state": {"method": "r²SCAN", "program": "dft", "energy_above_hull_meV_per_atom": 18, "band_gap_eV": 3.1, "magnetic_order": "none"}, "notes_on_the_results": {"notes": ["Spin–orbit coupling doesn't change the gap in r²SCAN on this structure, and so is taken not to change HSE06's.", "The remaining notes are on the crystal's structure and ground state.", "Another structure of this formula, one built by analogy with a form of LiMgPO₄, in space group Pnma, lies 13 meV per atom below the crystal."]}, "run_times": {"this_property": ["HSE06 single point with band energies (7 atoms, 4×4×4 k-mesh, bands at 1 k-point): 18 s on 16 vCPUs (Intel Xeon).", "r²SCAN+SOC single point with band energies (7 atoms, 4×4×4 k-mesh, with a search for the band edges over many further k-points): 5 s on 16 vCPUs (AMD EPYC).", "Together these used 6.1 vCPU-minutes.", "Of these, the runs added for a study of the band edges with spin–orbit coupling (methods run: r²SCAN+SOC) used 80 vCPU-seconds.", "A calculation may also rest on runs that weren't added for it."]}}